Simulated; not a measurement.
{"formula": "BaNiP2O7", "space_group": "P-1", "property": "electronic permittivity and Born charges", "method": {"name": "HSE06 perturbation theory, with the ions held, on the structure from r²SCAN+U (U = 2.4 eV on Ni), in its magnetic order", "program": "dft", "known_error": "In our tests of HSE06 on 15 magnetic insulators, beside four in which it gave no value or didn't finish, the electronic permittivity was typically 6% from the measured one, and no crystal's mean error was much over 10%, except in two compounds of Eu, whose values were 20 and 51% too high."}, "notes": ["The indices and the reflectance, at normal incidence, hold well below the gap and above the vibrations, and the polarisability is by Clausius and Mossotti's relation. A single permittivity is a mean over directions, and the single index and the reflectance follow from the mean electronic permittivity. The principal indices are listed lowest first, and the birefringence is their spread.", "Tensors have x along a and y in the plane of a and b, and a Born tensor is that of the atom at its site's listed position, with a row for each direction of the field. An element's sites are numbered in the structure's order.", "The structure's stability wasn't tested in HSE06.", "The remaining notes are on the crystal's structure and ground state.", "In our tests on oxides of divalent Mn or Ni, the gap in r²SCAN with a U was mostly too narrow, by up to 1.8 eV.", "r²SCAN+U can choose the wrong magnetic order, or give one to a crystal that really has none."], "structure": {"cell": {"a": 5.296, "b": 7.297, "c": 7.599, "alpha": 101.94, "beta": 91.8, "gamma": 95.33}, "sites": [["Ba", "2i", 0.1927, 0.2777, 0.4332], ["Ni", "2i", 0.1786, 0.1244, 0.9021], ["P", "2i", 0.2953, 0.6941, 0.9], ["P", "2i", 0.3128, 0.7706, 0.2843], ["O", "2i", 0.0902, 0.8923, 0.2979], ["O", "2i", 0.1077, 0.8483, 0.9108], ["O", "2i", 0.2093, 0.5266, 0.7554], ["O", "2i", 0.2748, 0.6286, 0.0898], ["O", "2i", 0.3028, 0.652, 0.4251], ["O", "2i", 0.4321, 0.2217, 0.1076], ["O", "2i", 0.4307, 0.114, 0.7088]], "relaxed_in": "r²SCAN+U (U = 2.4 eV on Ni)", "starting_structure": "a calculated one from the Materials Project"}, "values": {"electronic_permittivity": 2.83, "refractive_index": 1.68, "principal_refractive_indices": [1.652, 1.689, 1.708], "birefringence": 0.056, "reflectance_below_the_gap": 0.065, "electronic_polarisability_Å3_per_formula_unit": 12.9, "electronic_permittivity_tensor": [[2.91, 0, 0.02], [0, 2.73, -0.01], [0.02, -0.01, 2.86]], "born_charges_e": [{"site": "Ba", "mean": 2.8, "tensor": [[2.61, -0.01, 0.01], [0.03, 2.72, 0.17], [0.02, 0.02, 3.09]]}, {"site": "Ni", "mean": 2.13, "tensor": [[2.59, 0.09, 0.07], [0.13, 1.81, -0.19], [0.02, -0.09, 2.0]]}, {"site": "P1", "mean": 3.52, "tensor": [[3.75, -0.1, 0.01], [-0.23, 3.29, 0.32], [0.11, 0.11, 3.51]]}, {"site": "P2", "mean": 3.47, "tensor": [[3.79, -0.04, -0.02], [-0.16, 3.08, -0.45], [-0.02, -0.12, 3.53]]}, {"site": "O1", "mean": -1.75, "tensor": [[-2.2, 0.49, -0.15], [0.47, -1.63, 0.07], [-0.09, -0.03, -1.41]]}, {"site": "O2", "mean": -1.77, "tensor": [[-1.99, 0.59, 0.18], [0.59, -1.98, -0.08], [0.09, -0.03, -1.33]]}, {"site": "O3", "mean": -1.65, "tensor": [[-1.28, -0.03, -0.19], [-0.06, -1.73, -0.64], [-0.23, -0.63, -1.94]]}, {"site": "O4", "mean": -1.7, "tensor": [[-1.06, 0.01, 0.04], [0.03, -1.21, 0.13], [0.02, 0.02, -2.84]]}, {"site": "O5", "mean": -1.73, "tensor": [[-1.62, -0.04, -0.03], [-0.03, -1.89, 0.54], [-0.01, 0.67, -1.69]]}, {"site": "O6", "mean": -1.67, "tensor": [[-2.35, -0.48, -0.11], [-0.39, -1.15, -0.09], [-0.05, -0.05, -1.5]]}, {"site": "O7", "mean": -1.65, "tensor": [[-2.23, -0.46, 0.17], [-0.38, -1.31, 0.2], [0.13, 0.12, -1.42]]}]}, "ground_state": {"method": "r²SCAN+U", "program": "dft", "energy_above_hull_meV_per_atom": 0, "magnetic_order": "antiferromagnetic"}, "run_times": {"this_property": ["HSE06 single point (44 atoms, 8 k-points, spin-polarised): 80 s on 16 vCPUs (Intel Xeon).", "HSE06 DFPT permittivity and Born charges with their ground state (44 atoms, 8 k-points, further k-points of its own for the field's response, spin-polarised): 13 min on 32 vCPUs (Intel Xeon).", "Together these used 7.5 vCPU-hours."]}}